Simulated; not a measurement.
{"formula": "Cs2VBr5", "space_group": "I4mm", "property": "magnetic ordering temperature, exchange couplings and magnons", "method": {"name": "r²SCAN+U+rVV10 (U = 1 eV on V) fit to collinear orders' energies, with a classical Monte Carlo", "program": "The DFT code and UppASD 6.0.2", "known_error": "On oxides and fluorides with a U it was mostly too low, and came within a quarter of the measured ordering temperature for 7 of 9 in our first test but only 1 of 11 in a second, where it gave 0.1 to 2 times the measured one, and it was far too high for a ferromagnetic iodide."}, "notes": ["These values belong to the calculated collinear order, which may well not be the real one, and another order would have others.", "The couplings are from the energies of collinear orders, with the relaxed crystal held. 14 runs were made, in cells of up to 32 atoms. The k-meshes have 32 to 63 points.", "The Curie–Weiss temperature is much rougher than an ordering temperature, and can have the wrong sign where couplings compete.", "A coupling's neighbours are the number of such pairs that an atom of its first site has, on average.", "With the same couplings, quantum spins S would have mean-field and Curie–Weiss temperatures (S + 1)/S times as large as these classical ones.", "With a U the couplings and magnons may still be too strong. Classical spins order too low, which can hide that in the temperature.", "The remaining notes are on the crystal's structure and ground state.", "In our tests on five chlorides and bromides, the gap in r²SCAN with a U was up to 1.5 eV too narrow.", "r²SCAN+U+rVV10 can choose the wrong magnetic order, or give one to a crystal that really has none."], "caution": "Some of these results are doubtful; see the notes after them.", "values": {"curie_temperature_K": 1.8, "mean_field_temperature_K": 2.8, "curie_weiss_temperature_K": 2.8, "model_keeps_the_order": true, "magnon_bandwidth_meV": 2.0, "mean_spins_with_what_they_induce_μB": {"V": 2.0}, "chief_couplings": [{"pair": "V–V", "distance_Å": 7.43, "neighbours": 8, "J_meV": 0.12}, {"pair": "V–V", "distance_Å": 7.81, "neighbours": 2, "J_meV": -0.13}, {"pair": "V–V", "distance_Å": 7.84, "neighbours": 2, "J_meV": -0.01}]}, "structure": {"cell": {"a": 7.824, "c": 9.928}, "sites": [["Cs", "4b", 0, 0.5, 0], ["V", "2a", 0, 0, 0.2072], ["Br", "2a", 0, 0, 0.9672], ["Br", "8c", 0.224, 0.224, 0.2525]], "relaxed_in": "r²SCAN+U+rVV10 (U = 1 eV on V)", "starting_structure": "a calculated one from the Alexandria database"}, "ground_state": {"method": "r²SCAN+U+rVV10", "program": "dft", "energy_above_hull_meV_per_atom": 66, "magnetic_order": "ferromagnetic", "kind_of_order_is_decided_in_this_method": false}, "notes_on_the_results": {"notes": ["They are fitted to E = −Σ J e·e over pairs of unit vectors, so a positive J favours parallel spins. There are 3 couplings, out to 7.8 Å, which take in those of longer bonds. The fit misses the energies by 0.00 meV per spin, where those energies span 1.00 meV per spin. Its orbitals' filling has less symmetry than its atoms, so pairs that only the atoms' symmetry relates have couplings of their own, and the spins' order is given its best orientation to the orbitals. The model keeps that filling at every temperature.", "All of one atom's couplings add up to: V +0.72 meV.", "This order isn't quite stable in the model, but cooling it in UppASD finds nothing that is lower by a thousandth of its energy.", "In one direction its order has next to no stiffness, since its layers or chains are hardly coupled or since couplings cancel, and a lone layer or chain of such spins never quite orders. So the Monte Carlo's figure is only an estimate: the temperature at which the order spreads across the finite sample that was simulated, or across one of its layers. Whether and where the real crystal orders would depend on its anisotropy and on quantum fluctuations, which are left out.", "The magnons are from linear spin-wave theory without anisotropy, and some spins twist almost freely, at least in one direction, so no stiffness is given for the long waves.", "The remaining notes are on the crystal's structure and ground state.", "The magnetic order is undecided, since the lowest states are too close to rank with confidence. The spins lie 7.4 Å or more apart and hardly couple, so they would be paramagnetic at all but the lowest temperatures.", "The gap depends on the order: in r²SCAN+U+rVV10 and on the same k-points, another state, with opposed spins and no net moment, has a gap that is 0.07 eV wider."]}, "run_times": {"this_property": ["r²SCAN+U+rVV10 single point, 14 runs (spin-polarised): from 24 s (16 atoms, 63 k-points) to 1.7 min (32 atoms, 32 k-points) on 16 vCPUs (Intel Xeon), summing to 13 min.", "UppASD, classical Heisenberg Monte Carlo temperature scan with the model's ground state and spin waves (1 spin and 6 couplings per cell, supercells of some thousands of spins): 2.5 min on 16 vCPUs (AMD EPYC).", "Together these used 4.0 vCPU-hours."]}}